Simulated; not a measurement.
{"formula": "Sc2Cr3Si4", "space_group": "P4_12_12", "property": "relaxed structure and formation energy", "method": {"name": "r²SCAN", "program": "dft", "known_error": "On magnetic metals in our tests, it missed measured formation enthalpies by 0.08 eV per atom and volumes by 2% on average. Its competing phases and elements may have used one too. Put on one zero, their energies agreed within 0.13 meV per atom in nine of ten, but about one magnetic run in fifty ended in another state."}, "notes": ["A learned potential took the relaxation's first steps, and DFT finished it. No distortion of lower symmetry was looked for, except any that an order of spins or orbitals brings, so the crystal may be unstable against one.", "The hull is built from a list of measured and predicted phases of these elements, in the same method. Most of those were relaxed by a learned potential and then loosely by DFT, which in a few left the potential's cell as it was.", "In our tests the cohesive energies of 22 transition metals missed by 0.4 eV per atom on average, and a compound carries its elements' errors in proportion.", "A label such as Cr1 counts that element's sites, in the structure's order.", "Our list of phases has no other structure of this formula, so none was compared.", "r²SCAN puts the magnetic metals Cr, Fe and Co too low in energy beside many of their compounds, so one that has been made can seem unstable, most of all where that element is among its competing phases. In our tests, the formation energies of CoSb, Co₂P, Zr₂Co, HfCo₂, FeGe, FeSi and Cr₃Si lay about 0.1 to 0.2 eV per atom above measured ones, but those of Pt's alloys with Cr or Fe (CrPt₃, FePt, FePt₃ and Fe₃Pt) lay about as far below.", "r²SCAN can give a metal moments that are too large, or that the real one lacks, and can choose the wrong order."], "caution": "Some of these results are doubtful; see the notes after them.", "structure": {"cell": {"a": 6.527, "c": 12.246}, "sites": [["Sc", "8b", 0.0046, 0.3368, 0.2195], ["Cr", "4a", 0.1651, 0.1651, 0], ["Cr", "8b", 0.0006, 0.1746, 0.6189], ["Si", "8b", 0.0294, 0.2841, 0.8106], ["Si", "8b", 0.123, 0.7981, 0.9304]], "relaxed_in": "r²SCAN", "before_relaxation": {"source": "a calculated one from the Open Quantum Materials Database", "space_group": "P4_12_12", "cell": {"a": 6.509, "c": 12.045}, "sites": [["Sc", "8b", 0.0015, 0.3373, 0.2212], ["Cr", "4a", 0.1675, 0.1675, 0], ["Cr", "8b", 0.0032, 0.1671, 0.6239], ["Si", "8b", 0.0333, 0.2875, 0.8159], ["Si", "8b", 0.1235, 0.8025, 0.9333]]}}, "values": {"formation_energy_eV_per_atom": -0.529, "energy_above_hull_meV_per_atom": 0, "cohesive_energy_eV_per_atom": 4.66, "band_gap_eV": 0.0, "states_at_fermi_level_per_eV_per_atom": 0.2, "unenhanced_sommerfeld_coefficient_mJ_per_K2_per_mol_of_atoms": 0.46, "density_g_per_cm3": 4.56, "volume_Å3_per_atom": 14.49, "magnetic_order": "antiferromagnetic", "kind_of_order_is_decided_in_this_method": true, "net_moment_μB_per_formula_unit": 0.0, "dimensions_of_bonding": 3, "is_polar": false, "nearest_neighbours_Å": {"Cr–Si": 2.42, "Sc–Si": 2.67}, "neighbours": {"Sc": "7 Si at 2.67 to 2.85 Å, 8 Cr at 3.02 to 3.56 Å and 3 Sc (1 at 3.24 and 2 at 3.41 Å)", "Cr1": "6 Si (2 at 2.51, 2 at 2.56 and 2 at 2.60 Å), 4 Cr (2 at 2.86 and 2 at 2.91 Å) and 4 Sc (2 at 3.06 and 2 at 3.09 Å)", "Cr2": "6 Si at 2.42 to 2.50 Å, 2 Cr at 2.86 and 2.91 Å and 2 Sc at 3.02 and 3.16 Å", "Si1": "5 Cr at 2.44 to 2.60 Å, 1 Si at 2.45 Å and 3 Sc (1 at 2.70, 1 at 2.72 and 1 at 2.74 Å)", "Si2": "4 Cr at 2.42 to 2.56 Å, 1 Si at 2.45 Å and 4 Sc at 2.67 to 2.85 Å"}, "lowest_mixture_of_other_formulas": [{"formula": "Sc2Cr4Si5", "space_group": "Ibam", "share_of_atoms": 0.733, "formation_energy_eV_per_atom": -0.474, "structure_is_from": "the Materials Project"}, {"formula": "ScSi", "space_group": "Cmcm", "share_of_atoms": 0.178, "formation_energy_eV_per_atom": -0.87, "structure_is_from": "the Materials Project"}, {"formula": "Cr3Si", "space_group": "Pm-3n", "share_of_atoms": 0.089, "formation_energy_eV_per_atom": -0.161, "structure_is_from": "the Materials Project"}], "energy_above_that_mixture_meV_per_atom": -13}, "notes_on_the_results": {"notes": ["The states at the Fermi level are averaged over about 0.1 eV. Its bands overlap so little that this average may be what gives it most of them, so they and the Sommerfeld coefficient are only rough.", "The formation energy is relative to hcp Sc (ferromagnetic in r²SCAN, unlike the real metal; the moments lower it by about 40 meV per atom), antiferromagnetic bcc Cr and diamond Si.", "The relaxed crystal is itself among the listed phases, one from OQMD.", "Any gap is under 0.05 eV, as the valence and conduction bands touch or nearly do."]}, "run_times": {"relaxation_and_ground_state": ["The learned potential PET-OMat, first guess at the structure, which DFT may not use (36 atoms): 8 s on 4 vCPUs (Intel Xeon).", "r²SCAN single point, 14 runs (36 atoms): from 31 s (100 k-points, light settings) to 11 min (192 k-points, spin-polarised) on 4 vCPUs, summing to 51 min.", "r²SCAN single point, 13 runs (spin-polarised): from 28 s (36 atoms, 100 k-points, light settings) to 4.0 min (72 atoms, 64 k-points, light settings) on 16 vCPUs, summing to 21 min.", "r²SCAN single point, 4 runs (spin-polarised): from 4 s (36 atoms, 100 k-points, light settings) to 10 s (72 atoms, 54 k-points, light settings) on one H100 GPU, summing to 28 s.", "r²SCAN relaxation, 2 runs (36 atoms, spin-polarised): 6 s (72 k-points, 6 steps) and 8 s (64 k-points, 8 steps) on one H100 GPU.", "r²SCAN relaxation, 5 runs (36 atoms, spin-polarised): from 99 s (72 k-points, 6 steps) to 3.5 min (72 k-points, 7 steps) on 16 vCPUs, summing to 11 min.", "r²SCAN single point, 2 runs (36 atoms, 100 k-points, spin-polarised, light settings): 5.8 to 8.9 min each on 4 vCPUs (AMD EPYC).", "r²SCAN single point (36 atoms, 100 k-points, spin-polarised, light settings): 17 min on 16 vCPUs (Intel Xeon).", "r²SCAN single point, 5 runs (spin-polarised, light settings): from 6.2 min (36 atoms, 100 k-points) to 51 min (72 atoms, 64 k-points) on 32 vCPUs, summing to 2.3 h.", "r²SCAN single point, 3 runs (spin-polarised, light settings): from 1.8 min (36 atoms, 100 k-points) to 6.2 min (72 atoms, 64 k-points) on one H100 GPU, summing to 11 min.", "r²SCAN single point, with its SCF unconverged, 2 runs (72 atoms, spin-polarised, light settings): 12 min (54 k-points) and 32 min (50 k-points) on 16 vCPUs.", "r²SCAN relaxation, 2 runs (36 atoms, 72 k-points, spin-polarised): 4.2 min (2 steps) and 14 min (6 steps) on 16 vCPUs.", "r²SCAN single point with band energies, 3 runs (36 atoms, 192 k-points, spin-polarised): from 2.5 min (bands at 39 k-points) to 3.9 min (bands at 20 k-points) on 16 vCPUs, summing to 9.6 min.", "Together these used 111 vCPU-hours and 11 min of an H100."]}}